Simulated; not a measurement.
{"formula": "YbBiBr6", "space_group": "R3", "property": "orbital make-up of the electronic states", "method": {"name": "r²SCAN+rVV10, with Löwdin's projections of the states", "program": "our DFT code", "known_error": "In our tests on 61 crystals, our DFT code and VASP agreed within 0.05 eV on a centre and 1 point on a share nine times in ten, but another choice of orbitals often changes a share by 10 to 60% of itself, and typically moves a centre by 0.1 eV, or by 0.3 for an early metal's d and 0.7 for a metal's p."}, "notes": ["Our DFT code projects the states on free atoms' orbitals, made orthogonal by Löwdin's method, and our own script averages over energy, so counts and shares are approximate.", "A shell's centre is the mean energy of the middle 80% of its filled states, over all its element's atoms, and its marks are the means around their 10% and 90% points. Its count includes its share of the bonds, so a formally empty shell has one too.", "Energies are from the valence-band top, and states are counted down to −12 eV, or −17 for Yb 5d, Bi 6s, Bi 6p and Br 4p. A shell may have gaps between its marks, so its centre is a mean and needn't be a level. Weight in a distant band can pull a mark far out, and the centre too.", "The shares of the highest filled and the lowest empty state are means over any states that are degenerate with them. Those within 0.3 eV can differ, since a flatter band nearby can outweigh that state.", "The rest of the states lies in shells that aren't named, such as most elements' outer s, or in no orbital, as between the atoms. Most metals' empty p shells aren't projected on, so their neighbours' counts and shares take in part of that weight.", "The d shell of Yb is wide enough to take in part of the neighbours' states, so its weight in the filled states can be too high.", "These states are calculated without spin–orbit coupling, which would split Bi 6p, Br 4p and Yb 4f.", "The remaining notes are on the crystal's structure and ground state.", "r²SCAN binds trivalent Yb too weakly, by about 0.6 eV for each Yb atom beyond its usual error, and divalent YbCl₂ by 0.4, in our tests against measurement. It also puts Yb's filled 4f levels too high, which narrows the gap of a compound of divalent Yb or closes it.", "Beside the open 4f shell of trivalent Ce, Eu or Yb, the gap in r²SCAN+rVV10 usually opens at the 4f levels, and was 4 to 8 times too narrow in our tests on five oxides.", "r²SCAN+rVV10 can choose the wrong magnetic order, or give one to a crystal that really has none."], "values": {"filled_shells": {"Yb 5d": {"electrons_per_atom": 1.9, "centre_eV": null, "lower_mark_eV": null, "upper_mark_eV": -0.9}, "Yb 4f": {"electrons_per_atom": 13.2, "centre_eV": -1.73, "lower_mark_eV": -2.5, "upper_mark_eV": -0.9}, "Bi 6s": {"electrons_per_atom": 2.0, "centre_eV": -9.04, "lower_mark_eV": -12.3, "upper_mark_eV": -1.8}, "Bi 6p": {"electrons_per_atom": 2.0, "centre_eV": null, "lower_mark_eV": null, "upper_mark_eV": -2.3}, "Br 4p": {"electrons_per_atom": 5.3, "centre_eV": -1.48, "lower_mark_eV": -3.1, "upper_mark_eV": -0.4}}, "shares_within_0.3_eV_of_the_valence_band_top_percent": {"Br 4p": 84, "Bi 6s": 11, "Yb 4f": 3, "Yb 5d": 2, "the rest": 1}, "shares_within_0.3_eV_of_the_conduction_band_bottom_percent": {"Yb 4f": 77, "Br 4p": 23}, "shares_of_the_highest_filled_state_percent": {"Br 4p": 86, "Bi 6s": 9, "Yb 4f": 3, "Yb 5d": 1}, "shares_of_the_lowest_empty_state_percent": {"Yb 4f": 84, "Br 4p": 15}}, "structure": {"cell": {"a": 7.085, "c": 18.667}, "sites": [["Yb", "3a", 0, 0, 0], ["Bi", "3a", 0, 0, 0.3325], ["Br", "9b", 0.0091, 0.3481, 0.7513], ["Br", "9b", 0.0126, 0.6668, 0.5822]], "relaxed_in": "r²SCAN+rVV10", "starting_structure": "a guess, made by putting other elements into another crystal's structure, and relaxing or resizing it with learned potentials"}, "ground_state": {"method": "r²SCAN+rVV10", "program": "our DFT code", "energy_above_hull_meV_per_atom": 1, "magnetic_order": "antiferromagnetic"}, "notes_on_the_results": {"notes": ["Part of Yb 5d lies far down, among the s bands, which pull its lower mark down to −13.9 eV, and can pull its centre too, which comes out at −4.85 eV, so neither is given as a value.", "Part of Bi 6p lies far down, among the s bands, which pull its lower mark down to −11.8 eV, and can pull its centre too, which comes out at −3.77 eV, so neither is given as a value."]}, "run_times": {"this_property": ["Our DFT code, r²SCAN+rVV10 single point with density of states (16 atoms, 48 k-points, 384-point k-mesh for the density of states, spin-polarised): 14 min on 16 vCPUs (Intel Xeon)."]}}